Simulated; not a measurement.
{"formula": "MgF2", "space_group": "P4_2/mnm", "property": "relaxed structure and ground state", "method": {"name": "vdW-DF2", "program": "VASP 6.6.1", "in_general": "The crystal is relaxed with density functional theory in VASP, a plane-wave PAW code, using vdW-DF2, a nonlocal van der Waals functional, with spin. DFT starts from a learned potential's guess (PET-MAD or PET-OMat) where that lies near the starting structure, and from the starting structure too where the guess goes far. A few collinear magnetic orders are tried wherever a moment survives, and the relaxation keeps the starting symmetry unless such an order lowers it. All this is at 0 K, for perfectly ordered crystals, without zero-point energy, spin–orbit coupling or a Hubbard U. VASP gives the energies, forces and stresses, and our own optimiser moves the atoms and the cell, with the stress corrected for the finite cutoff."}, "structure": {"cell": {"a": 4.709, "c": 3.102}, "sites": [["Mg", "2a", 0, 0, 0], ["F", "4f", 0.3031, 0.3031, 0]], "relaxed_in": "vdW-DF2", "starting_structure": "a measured one from the Crystallography Open Database", "before_relaxation": {"space_group": "P4_2/mnm", "cell": {"a": 4.625, "c": 3.052}, "sites": [["Mg", "2a", 0, 0, 0], ["F", "4f", 0.303, 0.303, 0]]}}, "values": {"volume_Å3_per_atom": 11.46, "density_g_per_cm3": 3.01, "formation_energy_eV_per_atom": -3.911, "band_gap_eV": 6.75, "least_direct_gap_eV": 6.75, "magnetic_order": "none"}, "measured": ["Measured at an unlisted temperature: a = 4.625 Å and c = 3.052 Å (Baur, Acta Crystallographica, 1956; COD 9007434). The relaxed volume is 5.4% larger. In the measured cell, the relaxed fractional coordinates put every atom within 0.01 Å of its measured place."], "notes_on_the_results": {"notes": ["Relaxed MgF₂: space group P4_2/mnm, 6 atoms in the primitive cell, 11.46 Å³ per atom, 3.01 g/cm³", "Neighbours: Mg has 6 F (2 at 2.02 and 4 at 2.03 Å) [MgF₆ octahedron, angles 80 to 100°]. F has 3 Mg (1 at 2.02 and 2 at 2.03 Å). The shortest Mg–Mg distance is 3.10 Å.", "Formation energy: −3.911 eV per atom, from hcp Mg (space group P6_3/mmc) and F₂ molecules.", "Magnetism: no moments survive from a start with parallel spins.", "Band gap (vdW-DF2): 6.75 eV, direct, at Γ."]}, "run_times": {"this_calculation": ["VASP, vdW-DF2 single point, 2 runs (6 atoms): 21 s (72 k-points, spin-polarised, light settings) and 26 s (300 k-points) on 16 vCPUs.", "The learned potential PET-OMat, finite-difference Hessian to precondition DFT's relaxation (6 atoms): 7 s on 4 vCPUs (Intel Xeon).", "VASP, vdW-DF2 relaxation (6 atoms, 72 k-points, 3 steps): 27 s on 16 vCPUs (Intel Xeon).", "VASP, vdW-DF2 single point with band energies (6 atoms, 128 k-points, bands at 111 k-points): 92 s on 16 vCPUs (AMD EPYC).", "Together these used 45 vCPU-minutes."]}}